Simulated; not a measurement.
{"formula": "Ba4SrAg2", "space_group": "P2_1/m", "property": "magnetic ground state among collinear orders", "method": {"name": "r²SCAN", "program": "dft", "known_error": "On metals with no moment on V to Ni or in an f shell in our tests, it told rightly whether a magnet has a net moment or is an antiferromagnet in 4 of 7, gave moments to 7 of 18 that have no magnetic order, and made weak magnets' moments several times too large. Its competing phases and elements may have used any of our builds. Put on one zero, their energies agreed within 0.13 meV per atom in nine of ten, but about one magnetic run in fifty ended in another state."}, "notes": ["r²SCAN can give a metal moments that are too large, or that the real one lacks, and can choose the wrong order."], "caution": "Some of these results are doubtful; see the notes after them.", "structure": {"cell": {"a": 8.521, "b": 7.727, "c": 11.169, "beta": 113.64}, "sites": [["Ba", "2e", 0.17, 0.25, 0.0004], ["Ba", "2e", 0.743, 0.25, 0.2008], ["Ba", "4f", 0.2249, 0.5004, 0.44], ["Sr", "2e", 0.5464, 0.25, 0.7943], ["Ag", "2e", 0.1355, 0.25, 0.6674], ["Ag", "2e", 0.4611, 0.25, 0.3283]], "relaxed_in": "r²SCAN", "starting_structure": "a calculated one from the Alexandria database"}, "values": {"magnetic_order": "ferromagnetic", "kind_of_order_is_decided_in_this_method": true, "net_moment_μB_per_formula_unit": 0.59, "magnetisation_T": 0.02, "spin_polarisation_at_fermi_level_percent": -10, "list_of_orders": [{"order": "parallel spins", "energy_meV_per_magnetic_atom": 0}, {"order": "no moments", "energy_meV_per_magnetic_atom": 29}]}, "ground_state": {"method": "r²SCAN", "program": "dft", "energy_above_hull_meV_per_atom": 57}, "notes_on_the_results": {"notes": ["By their coarse meshes of k-points, the list's energies can be several meV off.", "The polarisation is averaged over about 0.1 eV, and is negative since it favours the minority spin.", "The moment lies between the atoms.", "This is the lowest state found from seven collinear starts. The list's distances and energies, per magnetic atom, are from rougher runs with fewer k-points, on the structure relaxed from parallel spins. With the two compared states relaxed and with the full k-points, the best other state lies 26 meV per magnetic atom higher. Most of the moment lies outside the spheres of the atoms that count as magnetic, so these energies aren't couplings between those atoms' spins. The atoms that count as magnetic here are 3/4 of the Ba and all of the Sr."]}}